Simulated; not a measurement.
{"material": "amorphous Al₀.₉Hf₀.₁O₁.₅₅ on monolayer WS₂", "family": "amorphous insulators on monolayer channels", "design": {"channel": "WS2", "host": "Al", "guest": "Hf", "share": 0.1, "nitrogen": 0}, "what": "one periodic stack of amorphous Al₀.₉Hf₀.₁O₁.₅₅ and monolayer WS₂, with two interfaces", "formula": "Al46Hf5W12H8O83S24", "method": "A stack is periodic, with one perfect trigonal prismatic sheet of 12 formula units between the two faces of a film of the insulator. The film was melted and quenched alone by the learned potential PET-MAD, with every mass set to 25 u, and four hydrogens on each face, which extra anions balance (two H₂O in an oxide). Restraints kept it within 21 Å, the anions apart, and each hydrogen on an anion near its face. That potential, with D3's dispersion, laid the sheet on the film and set the stack's height. Then r²SCAN+rVV10 relaxed its atoms for up to about eight steps at Γ, and r²SCAN at one other k-point lined up the sheet and the film's middle by the potentials at their atoms. The insulator's edges are medians over 6 cells of the glass alone, which PET-MAD quenched and r²SCAN relaxed. They are from PBE0 with 1/ε∞ of exact exchange, in one snapshot of PET-MAD's zero-point and 300 K vibrations. The sheet is cut from the 2H crystal, as r²SCAN+rVV10 relaxes that. Its edges are the free sheet's in HSE06, each moved as spin–orbit coupling moves r²SCAN's. The code is our DFT code, but for the crystal, the spin–orbit shifts and the glass's ε∞, which are VASP's.", "check_against_measurements": {"summary": "This method failed its check, against 20 barriers for holes by photoemission on MoS₂ and WS₂ of one or more layers. A change of insulator was 1.31 eV off (root mean square), where 0.5 was allowed and predicting no change gives 1.28. The values were 1.0 eV off, and the worst, one each of TiO₂ and ZnO, 2.5 eV. Three changes of channel on silica were 0.95 eV off, against 0.57. Six conduction edges by internal photoemission were from 0.4 eV too low to 1.4 eV too high. These figures are from before hydrogen was tethered to the anions in the melt. The channel's gap, which the barrier for electrons subtracts, is unchecked, as are the density, the permittivity and the bonds.", "properties": {}}, "caveats": ["The barriers rest on the dipoles of the film's faces, which the potential and the assumed amount of hydrogen set, and the standard errors leave that out. The potential feels no long-range field, and nothing keeps a film unpolarised. So a stack's barriers are for the film's middle, between faces whose own can differ by 2 eV. An insulator that is grown on a sheet may meet it quite differently, and its screening of the sheet's gap isn't included.", "A stack has a gap if r²SCAN gives it over 0.3 eV at its one k-point. The others are averaged in, and the mean is unsound if they are the majority.", "By our own rule, a cell is partly crystallised if its cations' strongest Bragg peak is over half a perfect crystal's. Glassy ones have 0.15 to 0.4 of it, and some lie between.", "The hybrid's gaps of these glasses can miss those of real films by about 2 eV either way. Silica's is 9.9 eV against a measured 8.9 (Afanas'ev and Stesmans, 2000).", "The quick quench leaves defects in some films, such as molecules of water, or silicon with under four anions."], "against_photoemission": "This very pair wasn't compared. In the check's Al₂O₃ on monolayer WS₂, the barrier for holes is 0.32 eV above one group's measured value. This design may miss by another amount.", "this_stack": {"electron_barrier_ev": 1.725, "hole_barrier_ev": 3.292, "r2scan_gap_at_one_k_point_ev": 2.431}, "mean_of_all_stacks": {"electron_barrier_ev": 1.813, "hole_barrier_ev": 3.204, "percent_with_a_gap": 100.0}, "partly_crystallised": false, "strongest_bragg_peak_of_the_cations": 0.261, "closest_pair_across_without_hydrogen": {"atoms": "S–O", "angstrom": 2.87}, "hydrogens_on_no_anion": 0, "oxygens_with_two_or_more_hydrogens": 0, "quench_ps": 13.8, "structure_from_learned_potential": {"lattice_angstrom": [[10.97, 0.0, 0.0], [-5.485, 9.5, 0.0], [0.0, 0.0, 25.961]], "sites_fractional": [["W", 0.1625, 0.6487, 0.0647], ["S", 0.8287, 0.3167, 0.0041], ["S", 0.8288, 0.3157, 0.1245], ["W", 0.3303, 0.9833, 0.0633], ["S", 0.9957, 0.6477, 0.0053], ["S", 0.9957, 0.6505, 0.1244], ["W", 0.1624, 0.1501, 0.0631], ["S", 0.8287, 0.8161, 0.004], ["S", 0.8302, 0.8171, 0.1244], ["W", 0.3291, 0.4825, 0.0639], ["S", 0.995, 0.1496, 0.0035], ["S", 0.997, 0.1498, 0.124], ["W", 0.4962, 0.8163, 0.0642], ["S", 0.1623, 0.4834, 0.004], ["S", 0.1628, 0.482, 0.1245], ["W", 0.495, 0.3164, 0.0642], ["S", 0.1624, 0.982, 0.0031], ["S", 0.163, 0.9823, 0.122], ["W", 0.6623, 0.6497, 0.0645], ["S", 0.3295, 0.3164, 0.0033], ["S", 0.3275, 0.3152, 0.124], ["W", 0.8291, 0.9834, 0.0642], ["S", 0.4962, 0.6502, 0.0041], ["S", 0.4952, 0.6497, 0.1244], ["W", 0.6622, 0.1498, 0.0641], ["S", 0.3283, 0.8143, 0.0044], ["S", 0.3299, 0.8178, 0.1241], ["W", 0.8287, 0.4823, 0.0648], ["S", 0.4966, 0.1511, 0.004], ["S", 0.4949, 0.1493, 0.1241], ["W", 0.995, 0.8154, 0.0637], ["S", 0.6634, 0.4833, 0.0043], ["S", 0.6619, 0.4829, 0.1247], ["W", 0.9958, 0.3162, 0.0641], ["S", 0.6619, 0.9832, 0.0041], ["S", 0.6622, 0.9836, 0.1243], ["O", 0.2124, 0.6925, 0.4347], ["Al", 0.4355, 0.5577, 0.436], ["O", 0.626, 0.0299, 0.5325], ["O", 0.3758, 0.5619, 0.6797], ["O", 0.6832, 0.3675, 0.7558], ["Hf", 0.2035, 0.0522, 0.6559], ["O", 0.1515, 0.392, 0.3114], ["O", 0.3038, 0.2843, 0.4827], ["Al", 0.7946, 0.3103, 0.7957], ["O", 0.3923, 0.0761, 0.5187], ["Al", 0.0368, 0.2825, 0.7327], ["O", 0.8815, 0.2268, 0.3597], ["O", 0.1317, 0.0092, 0.4456], ["Hf", 0.3707, 0.3913, 0.7198], ["O", 0.3631, 0.2461, 0.6757], ["Al", 0.6139, 0.9798, 0.6748], ["Al", 0.8708, 0.3794, 0.361], ["Al", 0.2282, 0.2569, 0.8163], ["O", 0.5922, 0.1363, 0.6692], ["O", 0.1546, 0.9668, 0.7296], ["O", 0.2171, 0.0678, 0.576], ["O", 0.0526, 0.7851, 0.7969], ["O", 0.8234, 0.6002, 0.3168], ["O", 0.7884, 0.4965, 0.5142], ["Al", 0.6655, 0.3195, 0.6907], ["O", 0.0751, 0.7876, 0.5176], ["O", 0.7715, 0.0767, 0.6365], ["O", 0.3472, 0.9654, 0.8131], ["O", 0.9407, 0.1134, 0.5555], ["O", 0.9387, 0.7118, 0.6859], ["Al", 0.5575, 0.1661, 0.391], ["Al", 0.1952, 0.9715, 0.7985], ["Al", 0.3338, 0.2016, 0.5351], ["O", 0.821, 0.8293, 0.3621], ["O", 0.8295, 0.3536, 0.6678], ["Al", 0.3871, 0.475, 0.5353], ["O", 0.3533, 0.4283, 0.3883], ["O", 0.2171, 0.3672, 0.5653], ["Al", 0.7401, 0.2172, 0.6168], ["O", 0.2154, 0.2094, 0.3244], ["Al", 0.0152, 0.8407, 0.462], ["O", 0.9181, 0.3298, 0.5845], ["O", 0.3772, 0.5642, 0.2751], ["Al", 0.654, 0.4639, 0.3472], ["O", 0.7153, 0.6206, 0.5764], ["O", 0.5172, 0.8799, 0.8152], ["O", 0.5441, 0.5656, 0.4884], ["Al", 0.3361, 0.8032, 0.7954], ["Al", 0.6748, 0.7518, 0.7297], ["Al", 0.3303, 0.4067, 0.32], ["Al", 0.1184, 0.0592, 0.2831], ["O", 0.6892, 0.3193, 0.3486], ["O", 0.8892, 0.2207, 0.4792], ["Al", 0.5757, 0.1518, 0.5152], ["Al", 0.0413, 0.2229, 0.3348], ["O", 0.334, 0.7475, 0.337], ["Al", 0.5167, 0.8391, 0.5579], ["O", 0.1763, 0.2526, 0.7483], ["Hf", 0.2518, 0.1942, 0.4138], ["O", 0.6471, 0.2637, 0.5705], ["O", 0.2031, 0.869, 0.6231], ["O", 0.66, 0.4448, 0.6473], ["Al", 0.2482, 0.917, 0.5529], ["O", 0.6756, 0.5145, 0.4102], ["Al", 0.2448, 0.6584, 0.4954], ["Al", 0.5203, 0.0347, 0.846], ["O", 0.7101, 0.53, 0.8429], ["O", 0.0501, 0.8861, 0.3009], ["Hf", 0.0479, 0.3329, 0.5308], ["Al", 0.7333, 0.8118, 0.4219], ["Al", 0.7869, 0.0315, 0.5128], ["O", 0.9497, 0.067, 0.2944], ["Al", 0.0696, 0.7079, 0.6459], ["Al", 0.601, 0.452, 0.7913], ["O", 0.6613, 0.1952, 0.8346], ["O", 0.1294, 0.6323, 0.2339], ["O", 0.7305, 0.7634, 0.2542], ["Al", 0.5126, 0.6822, 0.6367], ["O", 0.3102, 0.7684, 0.7309], ["O", 0.412, 0.3395, 0.7925], ["Al", 0.962, 0.6026, 0.5377], ["O", 0.1769, 0.3696, 0.842], ["O", 0.901, 0.4597, 0.4229], ["Al", 0.2525, 0.6094, 0.7038], ["Al", 0.9421, 0.7718, 0.346], ["O", 0.6763, 0.7102, 0.6622], ["O", 0.0384, 0.282, 0.664], ["Al", 0.5574, 0.6569, 0.2854], ["Al", 0.7963, 0.9039, 0.3041], ["O", 0.0172, 0.0247, 0.6523], ["O", 0.1762, 0.0897, 0.8344], ["Al", 0.6917, 0.6962, 0.5216], ["O", 0.516, 0.8472, 0.6275], ["O", 0.9505, 0.4663, 0.8215], ["Al", 0.8934, 0.1531, 0.4201], ["O", 0.5457, 0.7331, 0.409], ["O", 0.7835, 0.9827, 0.4429], ["Al", 0.6444, 0.4278, 0.5749], ["O", 0.4657, 0.3658, 0.5605], ["O", 0.4784, 0.9955, 0.9101], ["O", 0.4124, 0.1847, 0.3849], ["Al", 0.946, 0.1165, 0.6244], ["O", 0.0589, 0.1874, 0.4005], ["O", 0.0789, 0.539, 0.5243], ["Al", 0.7406, 0.4343, 0.4514], ["O", 0.6111, 0.8307, 0.3133], ["Al", 0.9779, 0.8199, 0.7413], ["O", 0.2001, 0.1262, 0.2262], ["O", 0.4591, 0.6385, 0.5727], ["O", 0.2025, 0.6602, 0.8314], ["Al", 0.0285, 0.6496, 0.8392], ["O", 0.3071, 0.5399, 0.4838], ["O", 0.1262, 0.5837, 0.6559], ["O", 0.0025, 0.7429, 0.404], ["O", 0.8823, 0.2395, 0.7619], ["O", 0.681, 0.8479, 0.5338], ["O", 0.5367, 0.4926, 0.3099], ["O", 0.0272, 0.5374, 0.34], ["O", 0.8269, 0.774, 0.4712], ["O", 0.1501, 0.4714, 0.747], ["O", 0.5718, 0.5629, 0.7477], ["O", 0.3416, 0.8079, 0.5367], ["O", 0.0024, 0.6907, 0.9], ["O", 0.6313, 0.2445, 0.455], ["Hf", 0.2067, 0.594, 0.2939], ["Al", 0.1223, 0.4767, 0.8156], ["O", 0.9329, 0.6116, 0.6027], ["O", 0.5596, 0.0122, 0.3832], ["Al", 0.9944, 0.4098, 0.6436], ["O", 0.6144, 0.8737, 0.7248], ["O", 0.834, 0.8262, 0.7584], ["Al", 0.0588, 0.6181, 0.4031], ["Al", 0.7831, 0.6335, 0.6409], ["Al", 0.4999, 0.8416, 0.3645], ["H", 0.7797, 0.7421, 0.2281], ["H", 0.1117, 0.646, 0.1988], ["H", 0.191, 0.0694, 0.1967], ["H", 0.8689, 0.5792, 0.2892], ["H", 0.9419, 0.7302, 0.903], ["H", 0.5735, 0.8913, 0.7831], ["H", 0.7072, 0.4768, 0.8727], ["H", 0.3825, 0.9266, 0.9174]]}, "structure_after_r2scan": {"lattice_angstrom": [[10.97, 0.0, 0.0], [-5.485, 9.5, 0.0], [0.0, 0.0, 25.961]], "sites_fractional": [["W", 0.2348, 0.6464, 0.0625], ["S", 0.8998, 0.3128, 0.0014], ["S", 0.9009, 0.3139, 0.1225], ["W", 0.4015, 0.9801, 0.0619], ["S", 0.0687, 0.6458, 0.0018], ["S", 0.0663, 0.6471, 0.121], ["W", 0.2333, 0.1468, 0.0618], ["S", 0.8995, 0.8137, 0.0016], ["S", 0.9009, 0.8138, 0.1225], ["W", 0.4001, 0.4794, 0.0624], ["S", 0.0667, 0.1468, 0.0012], ["S", 0.0667, 0.1473, 0.1221], ["W", 0.5672, 0.8133, 0.0626], ["S", 0.2344, 0.4803, 0.0016], ["S", 0.2332, 0.479, 0.1229], ["W", 0.567, 0.3134, 0.0625], ["S", 0.2344, 0.9802, 0.0013], ["S", 0.2337, 0.9791, 0.1214], ["W", 0.7337, 0.6465, 0.0622], ["S", 0.4008, 0.3136, 0.0016], ["S", 0.3993, 0.3123, 0.1228], ["W", 0.9002, 0.9806, 0.062], ["S", 0.5667, 0.6464, 0.002], ["S", 0.567, 0.6461, 0.1229], ["W", 0.7337, 0.147, 0.0624], ["S", 0.4008, 0.8124, 0.002], ["S", 0.4008, 0.8137, 0.123], ["W", 0.8998, 0.4793, 0.0617], ["S", 0.5681, 0.1479, 0.0021], ["S", 0.5668, 0.1465, 0.1229], ["W", 0.0667, 0.8133, 0.0613], ["S", 0.733, 0.4797, 0.0015], ["S", 0.7341, 0.4802, 0.1227], ["W", 0.067, 0.3134, 0.0618], ["S", 0.7329, 0.9801, 0.0018], ["S", 0.7342, 0.9804, 0.1229], ["O", 0.1953, 0.6932, 0.436], ["Al", 0.4176, 0.557, 0.4363], ["O", 0.6096, 0.0318, 0.5323], ["O", 0.355, 0.5631, 0.6807], ["O", 0.6635, 0.3688, 0.7559], ["Hf", 0.1845, 0.0529, 0.6562], ["O", 0.1355, 0.3918, 0.3109], ["O", 0.2874, 0.2833, 0.4817], ["Al", 0.7735, 0.3119, 0.7972], ["O", 0.3745, 0.0767, 0.5194], ["Al", 0.0172, 0.2855, 0.7339], ["O", 0.8678, 0.2275, 0.3591], ["O", 0.1173, 0.0085, 0.4456], ["Hf", 0.3513, 0.3924, 0.7203], ["O", 0.3438, 0.2463, 0.6765], ["Al", 0.5938, 0.9806, 0.6753], ["Al", 0.8557, 0.3793, 0.361], ["Al", 0.2092, 0.2605, 0.8172], ["O", 0.5713, 0.1361, 0.6696], ["O", 0.1323, 0.9668, 0.7299], ["O", 0.199, 0.0686, 0.5765], ["O", 0.0304, 0.7877, 0.7987], ["O", 0.806, 0.5982, 0.3182], ["O", 0.7722, 0.4975, 0.5145], ["Al", 0.6446, 0.3193, 0.691], ["O", 0.0581, 0.7885, 0.5188], ["O", 0.7517, 0.077, 0.6372], ["O", 0.3257, 0.9682, 0.8115], ["O", 0.9216, 0.1137, 0.556], ["O", 0.9182, 0.7115, 0.6868], ["Al", 0.542, 0.1665, 0.3913], ["Al", 0.1734, 0.9741, 0.7987], ["Al", 0.3147, 0.2023, 0.5353], ["O", 0.8048, 0.8291, 0.3629], ["O", 0.8083, 0.3531, 0.6678], ["Al", 0.3708, 0.4772, 0.5361], ["O", 0.3345, 0.429, 0.3881], ["O", 0.1998, 0.3644, 0.5649], ["Al", 0.7208, 0.2171, 0.6171], ["O", 0.2014, 0.2101, 0.3221], ["Al", 0.9988, 0.8412, 0.4629], ["O", 0.9002, 0.3289, 0.5851], ["O", 0.3627, 0.5656, 0.2754], ["Al", 0.6356, 0.461, 0.3477], ["O", 0.6974, 0.6214, 0.5768], ["O", 0.4913, 0.8772, 0.8167], ["O", 0.5268, 0.5673, 0.489], ["Al", 0.3111, 0.8036, 0.7957], ["Al", 0.6539, 0.7519, 0.73], ["Al", 0.3144, 0.4076, 0.3194], ["Al", 0.1037, 0.0547, 0.283], ["O", 0.6736, 0.3184, 0.3491], ["O", 0.8768, 0.2226, 0.4782], ["Al", 0.5576, 0.1526, 0.5154], ["Al", 0.0264, 0.2219, 0.3334], ["O", 0.32, 0.7474, 0.3386], ["Al", 0.4998, 0.8406, 0.558], ["O", 0.1574, 0.2558, 0.749], ["Hf", 0.2359, 0.1934, 0.4132], ["O", 0.6297, 0.2647, 0.5706], ["O", 0.1845, 0.8694, 0.6239], ["O", 0.6404, 0.4454, 0.6476], ["Al", 0.2305, 0.9181, 0.5537], ["O", 0.6586, 0.5136, 0.4105], ["Al", 0.2277, 0.6586, 0.4965], ["Al", 0.4948, 0.0342, 0.846], ["O", 0.7018, 0.5305, 0.8396], ["O", 0.035, 0.8842, 0.3038], ["Hf", 0.0306, 0.333, 0.5311], ["Al", 0.7168, 0.8115, 0.4226], ["Al", 0.7699, 0.0323, 0.5128], ["O", 0.9351, 0.065, 0.2934], ["Al", 0.0505, 0.7087, 0.647], ["Al", 0.5816, 0.453, 0.7914], ["O", 0.6383, 0.1914, 0.8341], ["O", 0.1221, 0.6456, 0.2364], ["O", 0.716, 0.7619, 0.2551], ["Al", 0.4922, 0.6839, 0.6377], ["O", 0.2864, 0.7692, 0.7312], ["O", 0.3927, 0.3422, 0.7937], ["Al", 0.9448, 0.6034, 0.5387], ["O", 0.1584, 0.3739, 0.8423], ["O", 0.8837, 0.4581, 0.4233], ["Al", 0.2312, 0.6101, 0.7047], ["Al", 0.9242, 0.7688, 0.3477], ["O", 0.6559, 0.7105, 0.6625], ["O", 0.0184, 0.2832, 0.6651], ["Al", 0.5424, 0.6568, 0.2859], ["Al", 0.7815, 0.903, 0.3043], ["O", 0.999, 0.0264, 0.6522], ["O", 0.1546, 0.092, 0.8348], ["Al", 0.6749, 0.6971, 0.5222], ["O", 0.4975, 0.8493, 0.6275], ["O", 0.9288, 0.467, 0.8232], ["Al", 0.8789, 0.1524, 0.4192], ["O", 0.5297, 0.7336, 0.4098], ["O", 0.7681, 0.9831, 0.4431], ["Al", 0.6266, 0.4288, 0.5754], ["O", 0.4483, 0.3666, 0.5601], ["O", 0.4421, 0.9947, 0.9091], ["O", 0.3979, 0.1863, 0.3843], ["Al", 0.9266, 0.1183, 0.6252], ["O", 0.0422, 0.1821, 0.3987], ["O", 0.062, 0.5397, 0.5257], ["Al", 0.7242, 0.4347, 0.4519], ["O", 0.5964, 0.8306, 0.3138], ["Al", 0.9563, 0.8197, 0.7422], ["O", 0.1804, 0.1, 0.2241], ["O", 0.4406, 0.6393, 0.5737], ["O", 0.1784, 0.6629, 0.8326], ["Al", 0.0015, 0.6492, 0.8409], ["O", 0.2892, 0.5394, 0.4842], ["O", 0.1059, 0.5836, 0.6564], ["O", 0.9829, 0.7396, 0.4059], ["O", 0.8631, 0.2428, 0.7633], ["O", 0.6631, 0.8485, 0.5338], ["O", 0.5198, 0.4912, 0.3103], ["O", 0.0132, 0.5376, 0.3412], ["O", 0.8107, 0.775, 0.4721], ["O", 0.1278, 0.4742, 0.7481], ["O", 0.5514, 0.5632, 0.7477], ["O", 0.3248, 0.8089, 0.5373], ["O", 0.9706, 0.6871, 0.902], ["O", 0.6135, 0.2452, 0.4555], ["Hf", 0.193, 0.5963, 0.2952], ["Al", 0.1006, 0.4795, 0.817], ["O", 0.9147, 0.6124, 0.6035], ["O", 0.5458, 0.0133, 0.3839], ["Al", 0.9738, 0.4103, 0.6442], ["O", 0.5919, 0.872, 0.7248], ["O", 0.8128, 0.827, 0.7586], ["Al", 0.0422, 0.6172, 0.4042], ["Al", 0.7631, 0.634, 0.6416], ["Al", 0.4861, 0.8427, 0.3652], ["H", 0.7668, 0.7391, 0.2303], ["H", 0.1097, 0.6646, 0.2012], ["H", 0.1883, 0.0336, 0.2023], ["H", 0.8466, 0.5809, 0.288], ["H", 0.9471, 0.7603, 0.9047], ["H", 0.5502, 0.8896, 0.7857], ["H", 0.6928, 0.5363, 0.876], ["H", 0.344, 0.9299, 0.9146]]}, "definitions": "The barrier for holes is the channel's valence edge less the insulator's, and that for electrons is the insulator's conduction edge less the channel's. By our own rule, the glass's valence edge passes over one filled level for every 20 anions, which in oxides usually puts it 0.2 to 0.7 eV under the highest, and with nitrogen can put it further. Its conduction edge passes over up to as many empty levels that are spread over fewer than ten atoms.", "run_times": ["r²SCAN and HSE06 on the channel in our DFT code, 2 runs (3 to 12 atoms): 22 to 28 s each on 16 vCPUs (AMD EPYC, Intel Xeon).", "melt, quench and vibrations of the glass with PET-MAD, 6 runs (120 atoms): 1,011 to 3,952 s each on 4 vCPUs (AMD EPYC, Intel Xeon).", "r²SCAN relaxation of the glass in our DFT code, 6 runs (120 atoms): 106 to 282 s each on 16 vCPUs (AMD EPYC, Intel Xeon).", "levels of the glass in our DFT code, once with HSE06 and twice with dielectric-dependent PBE0, 6 runs (120 atoms): 231 to 403 s each on 16 vCPUs (AMD EPYC, Intel Xeon).", "melt and quench of the film with PET-MAD, 16 runs (142 atoms): 1,057 to 2,315 s each on 4 vCPUs (AMD EPYC, Intel Xeon).", "relaxation of the sheet on the film with PET-MAD and D3, 16 runs (178 atoms): 296 to 749 s each on 4 vCPUs (AMD EPYC, Intel Xeon).", "r²SCAN+rVV10 relaxation of the stack in our DFT code, 16 runs (178 atoms): 71 to 181 s each on 16 vCPUs (AMD EPYC, Intel Xeon)."]}